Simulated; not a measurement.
{"formula": "Cu2CdSiS4", "space_group": "Pmn2_1", "property": "the band gap in LAK, TASK, mTASK or HLE17, semilocal stand-ins for a hybrid", "method": {"name": "a meta-GGA made for gaps, starting from the crystal as relaxed in r²SCAN", "program": "VASP 6.6.1", "settings": {"functional": "HLE17"}, "run_in": "HLE17", "in_general": "Each meta-GGA is self-consistent on the ground state's structure and magnetic order, without spin–orbit coupling. Against measured gaps, our mean signed errors for s–p semiconductors and for insulators over 4.5 eV were: TASK +0.1 and −0.5 eV, mTASK +0.4 and +0.5, LAK −0.2 and −2.4, HLE17 −0.3 and −1.7, and r²SCAN −0.6 and −2.5. All were low for oxides with empty d shells, and TASK averaged −0.7 in oxides and fluorides. VASP gives the levels, and our own scripts find the band edges. Any check in GPAW calls Libxc through a wrapper of our own for LAK and HLE17, and makes some of its PAW files afresh.", "caveats": ["HLE17's authors scaled its exchange and correlation empirically, partly to match semiconductors' measured band gaps, and this crystal may have been among those used."]}, "values": {"band_gap_in_HLE17_in_eV": 1.81, "excess_of_the_least_direct_gap_over_the_band_gap_in_HLE17_in_eV": 0}, "structure": {"cell": {"a": 7.611, "b": 6.44, "c": 6.239}, "sites": [["Cu", "4b", 0.2484, 0.1752, 0], ["Cd", "2a", 0, 0.3468, 0.4969], ["Si", "2a", 0, 0.6809, 0.9934], ["S", "2a", 0, 0.359, 0.9042], ["S", "2a", 0, 0.7086, 0.3361], ["S", "4b", 0.2238, 0.8405, 0.8653]], "relaxed_in": "r²SCAN", "starting_structure": "a calculated one from the Materials Project"}, "notes_on_the_results": {"notes": ["Band gap in HLE17, by VASP, on the structure that r²SCAN gave: 1.81 eV, direct, at Γ.", "Band gap in r²SCAN itself, by our DFT code in the ground state: 1.44 eV, direct, at Γ."]}, "run_times": {"this_calculation": ["VASP, HLE17 ground state and band-edge search (16 atoms, 36 k-points): 11 min on 16 vCPUs (AMD EPYC)."]}}